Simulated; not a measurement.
{"formula": "CaSc2TiO6", "space_group": "R3", "property": "point defect", "of": {"defect": "O vacancy", "site": ["O", "9b", 0.0786, 0.7088, 0.2828]}, "method": {"name": "HSE06 supercell at one k-point, with the atoms held where r²SCAN left them after a search in PBEsol, and corrected for its size", "program": "VASP 6.6.1, with our DFT code for the band gap and the permittivities, and pydefect 0.10.1 for the correction", "known_error": "Seven anion vacancies' levels were 0.5 eV from measured ones on average."}, "notes": ["In such a compound of Ti, HSE06's gap may be too wide as well as too narrow, and the levels' depths err with it.", "The remaining notes are on the crystal's structure and ground state.", "In a wide-gap oxide of Ti, V, Nb, Ta, Mo or W, the gap in r²SCAN is typically 0 to 15% below the measured edge of absorption, by our tests."], "caution": "Some of these results are doubtful; see the notes after them.", "values": {"host_band_gap_eV": 5.21, "stable_charges": [2, 1, 0], "further_charges_may_be_stable": true, "transition_levels": [{"charges": "+2/+1", "above_valence_band_eV": 3.59, "below_conduction_band_eV": 1.61}, {"charges": "+1/0", "above_valence_band_eV": 4.16, "below_conduction_band_eV": 1.04}]}, "structure": {"cell": {"a": 5.356, "c": 14.302}, "sites": [["Ca", "3a", 0, 0, 0], ["Sc", "3a", 0, 0, 0.2195], ["Sc", "3a", 0, 0, 0.7236], ["Ti", "3a", 0, 0, 0.5177], ["O", "9b", 0.0182, 0.3345, 0.1246], ["O", "9b", 0.0786, 0.7088, 0.2828]], "relaxed_in": "r²SCAN", "starting_structure": "a calculated one from the Alexandria database"}, "ground_state": {"method": "r²SCAN", "program": "our DFT code", "energy_above_hull_meV_per_atom": 74, "magnetic_order": "none"}, "notes_on_the_results": {"notes": ["Charges from +2 to 0 were calculated, in a supercell of 60 atoms whose images lie 9.5 Å apart. There, at one mean-value k-point, away from Γ, VASP relaxed seven defect structures with PBEsol, and then, with r²SCAN, the best at each charge that the defect held. A relaxation stops, often at its first step in the second functional, once it is predicted to gain under 4 meV more in the first or 8 meV in the second, and that gain is counted. One that runs out of steps may have up to 50 meV left. The size correction (after Kumagai and Oba) uses a static permittivity of 21 to 22 by axis. Of two sites it is on the one that is lowest at a charge of +2, by 0.49 eV in PBEsol. Its other charges were started only there, and on another site its levels may differ.", "VASP then ran HSE06 on three of the defect's structures and on the perfect cell, with the atoms held. Those are the states that were stable in r²SCAN or might become so, and the hybrid hasn't tested any other charge. The valence-band top is the perfect cell's highest level, moved by r²SCAN's step from its k-point to the true top, and the gap of 5.2 eV is HSE06's by our DFT code.", "As the Fermi level rises through the gap, the defect's charge goes from +2 to +1, then 0. (+2/+1) lies 3.59 eV above the valence-band top and 1.61 eV below the conduction-band bottom. (+1/0) lies 4.16 eV above the valence-band top and 1.04 eV below the conduction-band bottom. No negative state was found to be stable in the gap.", "Counting from the valence-band top, the study from r²SCAN's energies, in the same gap, has (+2/+1) at 3.49 eV; (+1/0) at 4.10 eV.", "At a charge of +2, its 2 nearest Sc (at first 2.02 to 2.14 Å away) move about 0.25 Å outwards, its nearest Ti (at first 2.05 Å away) moves about 0.15 Å outwards, and its nearest Ca (at first 2.24 Å away) moves by under 0.05 Å on average. At a charge of +1, with one unpaired electron and 47% of the atoms' spin on one Ti, its 2 nearest Sc (at first 2.02 to 2.14 Å away) move about 0.15 Å outwards, its nearest Ti (at first 2.05 Å away) moves about 0.1 Å outwards, and its nearest Ca (at first 2.24 Å away) moves about 0.05 Å inwards. At a charge of 0, its 2 nearest Sc (at first 2.02 to 2.14 Å away) move about 0.05 Å outwards, its nearest Ti (at first 2.05 Å away) moves by under 0.05 Å on average, and its nearest Ca (at first 2.24 Å away) moves about 0.1 Å inwards.", "No run was made at a negative charge, since the search stops where PBEsol shows no level of the defect's own for more electrons, so such a state isn't ruled out."]}, "run_times": {"this_property": ["Our DFT code, r²SCAN single point (10 atoms, 98 k-points): 8 s on 4 vCPUs (Intel Xeon).", "Our DFT code, HSE06 single point with band energies (10 atoms, 50 k-points, bands at 3 k-points): 33 s on 16 vCPUs (AMD EPYC).", "Our DFT code, r²SCAN single point with band energies (10 atoms, 196 k-points, bands at 4 k-points): 16 s on 4 vCPUs (AMD EPYC).", "Our DFT code, r²SCAN DFPT Γ-point phonons, permittivity and Born charges with their ground state (10 atoms, 98 k-points, further k-points of its own for the field's response): 20 s on 16 vCPUs (AMD EPYC).", "pydefect, finite-size charge corrections, 9 runs: 2 s each on 4 vCPUs, summing to 18 s.", "Its runs, timed or not, include those on the perfect crystal, and the semilocal search for the defect's structures."]}}